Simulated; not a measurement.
{"material": "amorphous Ga₀.₇Ti₀.₃O₁.₆₅ on GaN", "family": "amorphous insulators on GaN and silicon carbide", "design": {"channel": "GaN", "host": "Ga", "guest": "Ti", "share": 0.3, "nitrogen": 0}, "what": "one cell of amorphous Ga₀.₇Ti₀.₃O₁.₆₅", "formula": "Ga30Ti13O71", "method": "Quenched from the melt with the learned potential PET-MAD, which also gave the vibrations, and relaxed with its cell in r²SCAN (our DFT code). The gap with vibrations is from one snapshot, so its difference from the gap at rest is noisy. A gap is at Γ. It passes over one filled level for every 20 anions, and up to as many empty ones that are spread over fewer than ten atoms. The optical permittivity is from r²SCAN in VASP.", "check_against_measurements": {"summary": "Barriers for holes were compared with 18 photoemission values from three groups, mostly of simple oxides on GaN. A change of insulator within one group's values was 0.63 eV off, against 1.03 eV for predicting no change, but among the metal oxides alone it was hardly better than predicting no change. Barriers for electrons failed the same check (1.6 eV off, no better than no change), and oxynitrides, the interface's own dipole and the other properties are unchecked.", "properties": {"barrier for holes": {"bar": "missed, with an error in a change of 0.63 eV, where 0.5 was allowed and predicting no change gives 1.03", "least_change_taken_as_resolved": "0.65 eV"}}, "failed": {"barrier for electrons": "an error in a change of 1.63 eV, against a bar of 0.50 and 1.60 for predicting no change"}}, "known_limit": "Against 12 measured cases on GaN and SiC, ten of this method's conduction edges were within about 0.8 eV, as often high as low. MgO's was about 3 eV too low, and that of an oxide of Al and Ti 1.5 eV too high. So a change in the barrier for electrons between insulators was no better than predicting none.", "caveats": ["By our own rule, a cell is partly crystallised if its cations' strongest Bragg peak is over half a perfect crystal's. Glassy ones have 0.15 to 0.4 of it, and some lie between.", "The hybrid's gaps of these glasses can miss those of real films by about 2 eV either way. Silica's is 9.9 eV against a measured 8.9 (Afanas'ev and Stesmans, 2000), and MgO's barriers on GaN are 2.3 eV for holes and 0.1 for electrons, against a measured 1.2 and 2.8 (Supardan and colleagues, 2019)."], "quench_ps": 15.0, "partly_crystallised": false, "density_g_cm3": 4.184, "optical_permittivity_zz": 3.578, "gap_ev": {"r2scan": 3.382, "hse06": 4.503, "dielectric_dependent_pbe0": 5.538, "dielectric_dependent_pbe0_with_vibrations": 5.147}, "cations": {"Ga": {"anions_around": 4.433, "median_bond_angstrom": 1.879}, "Ti": {"anions_around": 5.077, "median_bond_angstrom": 1.894}}, "largest_force_left_ev_angstrom": 0.036, "structure_from_learned_potential": {"lattice_angstrom": [[11.564, 0.0, 0.0], [0.0, 11.564, 0.0], [0.0, 0.0, 11.564]], "sites_fractional": [["Ti", 0.3124, 0.4832, 0.6303], ["Ga", 0.8968, 0.398, 0.7644], ["Ga", 0.7286, 0.8487, 0.9909], ["Ga", 0.8629, 0.8383, 0.2489], ["Ga", 0.6666, 0.5064, 0.385], ["O", 0.4027, 0.486, 0.0881], ["O", 0.2718, 0.098, 0.5536], ["O", 0.4418, 0.0232, 0.214], ["Ga", 0.2016, 0.8546, 0.8885], ["O", 0.3686, 0.1941, 0.7648], ["O", 0.0221, 0.8746, 0.2116], ["O", 0.5576, 0.3573, 0.8358], ["Ga", 0.0865, 0.4885, 0.1257], ["O", 0.9543, 0.9031, 0.6241], ["O", 0.1952, 0.0115, 0.8199], ["O", 0.5292, 0.4427, 0.3145], ["O", 0.6349, 0.5559, 0.7659], ["O", 0.6144, 0.4215, 0.5134], ["O", 0.0641, 0.3415, 0.0472], ["Ga", 0.4669, 0.3757, 0.4486], ["O", 0.2537, 0.728, 0.016], ["Ga", 0.1377, 0.1296, 0.4671], ["Ga", 0.8049, 0.6168, 0.1229], ["Ga", 0.4024, 0.8655, 0.2719], ["O", 0.1746, 0.903, 0.595], ["O", 0.0508, 0.4871, 0.3757], ["Ti", 0.4948, 0.7227, 0.4976], ["O", 0.2887, 0.3094, 0.9622], ["O", 0.048, 0.3278, 0.7995], ["Ga", 0.9263, 0.2745, 0.028], ["O", 0.2424, 0.8656, 0.2238], ["Ti", 0.4729, 0.6446, 0.7681], ["Ga", 0.791, 0.714, 0.5048], ["O", 0.6536, 0.6518, 0.452], ["O", 0.319, 0.4513, 0.4578], ["O", 0.4285, 0.9847, 0.691], ["O", 0.5498, 0.7699, 0.7462], ["Ti", 0.8352, 0.8881, 0.737], ["O", 0.7102, 0.9739, 0.7169], ["Ti", 0.008, 0.8728, 0.4812], ["O", 0.7363, 0.5673, 0.975], ["Ga", 0.0125, 0.6417, 0.3507], ["O", 0.1053, 0.6396, 0.1925], ["Ga", 0.4024, 0.3274, 0.845], ["Ga", 0.3161, 0.351, 0.1183], ["O", 0.8068, 0.7859, 0.8663], ["O", 0.7691, 0.773, 0.1217], ["O", 0.6507, 0.1207, 0.1098], ["O", 0.0588, 0.1324, 0.6185], ["Ga", 0.3214, 0.5774, 0.9657], ["Ga", 0.3703, 0.1174, 0.3278], ["O", 0.4416, 0.7344, 0.3589], ["O", 0.0922, 0.7513, 0.4342], ["O", 0.6982, 0.5226, 0.2109], ["O", 0.4402, 0.1135, 0.9627], ["O", 0.8996, 0.5507, 0.7845], ["Ga", 0.9736, 0.987, 0.9682], ["Ti", 0.2121, 0.7343, 0.6615], ["O", 0.0871, 0.8789, 0.0033], ["O", 0.3516, 0.4827, 0.807], ["O", 0.2096, 0.1143, 0.3038], ["O", 0.0497, 0.0078, 0.4069], ["O", 0.963, 0.1207, 0.053], ["O", 0.9078, 0.6096, 0.4909], ["O", 0.5838, 0.8819, 0.9539], ["Ti", 0.4557, 0.8064, 0.9924], ["O", 0.3683, 0.9642, 0.4045], ["O", 0.3221, 0.7081, 0.7715], ["Ga", 0.1334, 0.9764, 0.2715], ["Ga", 0.5462, 0.4645, 0.1585], ["Ga", 0.5716, 0.9115, 0.679], ["O", 0.5554, 0.8629, 0.5278], ["O", 0.8301, 0.3365, 0.917], ["O", 0.4651, 0.6496, 0.9364], ["O", 0.7822, 0.7486, 0.6591], ["O", 0.2025, 0.4051, 0.2172], ["O", 0.4198, 0.2219, 0.4397], ["Ga", 0.8206, 0.4015, 0.2228], ["Ti", 0.1476, 0.778, 0.1266], ["Ga", 0.0834, 0.289, 0.6388], ["Ti", 0.4945, 0.1262, 0.1021], ["O", 0.4134, 0.2449, 0.1828], ["O", 0.9534, 0.9872, 0.813], ["O", 0.8073, 0.4158, 0.379], ["Ti", 0.6087, 0.4179, 0.6779], ["O", 0.4639, 0.7992, 0.1415], ["O", 0.9504, 0.3708, 0.6079], ["O", 0.1916, 0.5787, 0.6223], ["O", 0.4517, 0.353, 0.6249], ["O", 0.8837, 0.6768, 0.2643], ["O", 0.7434, 0.3613, 0.7111], ["Ga", 0.357, 0.0487, 0.8348], ["Ga", 0.1467, 0.3719, 0.9132], ["Ga", 0.0814, 0.9981, 0.7058], ["Ti", 0.8014, 0.0884, 0.1343], ["O", 0.3513, 0.906, 0.9209], ["O", 0.6241, 0.3719, 0.0551], ["O", 0.8614, 0.8371, 0.4224], ["O", 0.1163, 0.7835, 0.7745], ["O", 0.8388, 0.2583, 0.1656], ["O", 0.8176, 0.9764, 0.0128], ["O", 0.1161, 0.2849, 0.4573], ["Ga", 0.7764, 0.6418, 0.7945], ["Ga", 0.353, 0.2237, 0.6073], ["O", 0.8109, 0.9912, 0.2482], ["O", 0.3436, 0.7803, 0.5616], ["Ga", 0.1876, 0.4029, 0.3784], ["Ti", 0.3348, 0.9408, 0.5581], ["Ga", 0.9282, 0.454, 0.4799], ["Ti", 0.6875, 0.4211, 0.9252], ["O", 0.4521, 0.5848, 0.6115], ["O", 0.1735, 0.5163, 0.9824], ["O", 0.235, 0.3385, 0.6468], ["O", 0.9187, 0.4923, 0.1334]]}, "structure_after_r2scan": {"lattice_angstrom": [[11.172, -0.118, -0.439], [-0.118, 11.847, -0.043], [-0.439, -0.043, 11.563]], "sites_fractional": [["Ti", 0.318, 0.4829, 0.6224], ["Ga", 0.9181, 0.4425, 0.7298], ["Ga", 0.7315, 0.8499, 0.9848], ["Ga", 0.8597, 0.8276, 0.2363], ["Ga", 0.6987, 0.5102, 0.3943], ["O", 0.419, 0.491, 0.1045], ["O", 0.265, 0.1119, 0.5318], ["O", 0.4272, 0.0468, 0.2381], ["Ga", 0.187, 0.864, 0.8565], ["O", 0.3838, 0.1947, 0.7642], ["O", 0.0052, 0.8802, 0.178], ["O", 0.5778, 0.3559, 0.8614], ["Ga", 0.0842, 0.4905, 0.1251], ["O", 0.9243, 0.9422, 0.6062], ["O", 0.1886, 0.0208, 0.8052], ["O", 0.5569, 0.4257, 0.3323], ["O", 0.6327, 0.5697, 0.7578], ["O", 0.6527, 0.433, 0.5396], ["O", 0.0796, 0.3411, 0.0408], ["Ga", 0.4922, 0.371, 0.4605], ["O", 0.2835, 0.739, 0.0514], ["Ga", 0.1145, 0.1373, 0.4494], ["Ga", 0.8109, 0.6024, 0.1327], ["Ga", 0.3899, 0.88, 0.274], ["O", 0.1458, 0.9339, 0.5794], ["O", 0.0585, 0.499, 0.3806], ["Ti", 0.476, 0.7183, 0.4882], ["O", 0.3011, 0.322, 0.9553], ["O", 0.0523, 0.3544, 0.7902], ["Ga", 0.974, 0.2278, 0.0562], ["O", 0.2266, 0.8912, 0.2183], ["Ti", 0.4586, 0.645, 0.7776], ["Ga", 0.7656, 0.7199, 0.4948], ["O", 0.6234, 0.65, 0.4443], ["O", 0.3333, 0.4384, 0.4544], ["O", 0.4172, 0.9858, 0.6898], ["O", 0.533, 0.7702, 0.7549], ["Ti", 0.8278, 0.8846, 0.7307], ["O", 0.6998, 0.9686, 0.728], ["Ti", 0.9951, 0.8885, 0.4823], ["O", 0.7676, 0.5412, 0.9698], ["Ga", 0.9833, 0.6351, 0.3918], ["O", 0.1062, 0.6423, 0.164], ["Ga", 0.4144, 0.3308, 0.8428], ["Ga", 0.3196, 0.3615, 0.1156], ["O", 0.8048, 0.7835, 0.8652], ["O", 0.7701, 0.7574, 0.1056], ["O", 0.6415, 0.125, 0.1203], ["O", 0.0457, 0.1492, 0.6039], ["Ga", 0.3331, 0.5976, 0.0144], ["Ga", 0.3568, 0.1113, 0.3634], ["O", 0.4041, 0.7414, 0.3509], ["O", 0.0647, 0.7418, 0.4861], ["O", 0.6915, 0.5528, 0.2246], ["O", 0.4142, 0.104, 0.9785], ["O", 0.9183, 0.5841, 0.7749], ["Ga", 0.9825, 0.9716, 0.976], ["Ti", 0.1896, 0.7155, 0.6391], ["O", 0.0895, 0.8544, 0.9788], ["O", 0.3691, 0.4744, 0.7858], ["O", 0.1974, 0.128, 0.3023], ["O", 0.0307, 0.0082, 0.382], ["O", 0.0429, 0.0862, 0.0773], ["O", 0.8468, 0.5835, 0.4648], ["O", 0.5812, 0.8888, 0.9511], ["Ti", 0.4519, 0.8195, 0.002], ["O", 0.3618, 0.9607, 0.4164], ["O", 0.3027, 0.6903, 0.7634], ["Ga", 0.1069, 0.0046, 0.232], ["Ga", 0.5652, 0.4548, 0.1772], ["Ga", 0.5573, 0.9023, 0.6815], ["O", 0.5494, 0.8489, 0.532], ["O", 0.84, 0.2762, 0.965], ["O", 0.4653, 0.6606, 0.947], ["O", 0.7839, 0.7623, 0.6434], ["O", 0.2105, 0.4146, 0.216], ["O", 0.4403, 0.2194, 0.4564], ["Ga", 0.815, 0.3567, 0.1978], ["Ti", 0.1449, 0.7804, 0.1214], ["Ga", 0.084, 0.2941, 0.6452], ["Ti", 0.4784, 0.1316, 0.1192], ["O", 0.4353, 0.2696, 0.1719], ["O", 0.9538, 0.9851, 0.8171], ["O", 0.8065, 0.3785, 0.3538], ["Ti", 0.6248, 0.4287, 0.6928], ["O", 0.4781, 0.8474, 0.1512], ["O", 0.9529, 0.379, 0.5908], ["O", 0.1802, 0.5596, 0.6076], ["O", 0.4717, 0.3573, 0.6295], ["O", 0.9066, 0.6772, 0.2562], ["O", 0.7698, 0.3846, 0.767], ["Ga", 0.3563, 0.0505, 0.8334], ["Ga", 0.1563, 0.3877, 0.9118], ["Ga", 0.0577, 0.0202, 0.6959], ["Ti", 0.7877, 0.0743, 0.143], ["O", 0.3439, 0.898, 0.9016], ["O", 0.6744, 0.3662, 0.0981], ["O", 0.8517, 0.8256, 0.4097], ["O", 0.1008, 0.7866, 0.7409], ["O", 0.8819, 0.2136, 0.1864], ["O", 0.8227, 0.9841, 0.0131], ["O", 0.0827, 0.2916, 0.42], ["Ga", 0.7811, 0.6303, 0.83], ["Ga", 0.3626, 0.2249, 0.6057], ["O", 0.7853, 0.9686, 0.2435], ["O", 0.3145, 0.7882, 0.5617], ["Ga", 0.1919, 0.4067, 0.3722], ["Ti", 0.3084, 0.9445, 0.5604], ["Ga", 0.9506, 0.3926, 0.4354], ["Ti", 0.7283, 0.3814, 0.9416], ["O", 0.4367, 0.5956, 0.6024], ["O", 0.1858, 0.5229, 0.9886], ["O", 0.2386, 0.331, 0.6272], ["O", 0.9187, 0.4703, 0.1475]]}, "run_times": ["r²SCAN and HSE06 on the channel's crystal in our DFT code (4 atoms): 11 s on 16 vCPUs (Intel Xeon).", "melt, quench and vibrations of the glass with PET-MAD, 6 runs (114 atoms): 1,312 to 3,942 s each on 4 vCPUs (AMD EPYC, Intel Xeon).", "r²SCAN relaxation of the glass in our DFT code, 6 runs (114 atoms): 257 to 960 s each on 16 vCPUs (AMD EPYC, Intel Xeon).", "levels of the glass in our DFT code, once with HSE06 and twice with dielectric-dependent PBE0, 6 runs (114 atoms): 387 to 901 s each on 16 vCPUs (AMD EPYC, Intel Xeon).", "melt and quench of the insulator on the channel with PET-MAD, 10 runs (299 atoms): 1,217 to 10,978 s each on 16 vCPUs (AMD EPYC).", "r²SCAN relaxation of the stack in our DFT code, 10 runs (389 atoms): 311 to 1,018 s each on 16 vCPUs (AMD EPYC, Intel Xeon)."]}